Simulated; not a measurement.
{"formula": "CrSI", "space_group": "Pmmn", "property": "effective masses", "method": {"name": "r²SCAN+rVV10 without spin–orbit coupling or phonons, as the bare bands' conductivity masses, averaged over each edge's carriers at 300 K", "program": "The DFT code and BoltzTraP2 26.3.1", "known_error": "We have no test on magnets, whose masses depend strongly on the functional."}, "notes": ["The layers lie in the ab plane.", "A carrier's mass is the harmonic mean over directions.", "The distance to the next band is the least at one k-point, among the states within 0.1 eV of the edge.", "A density-of-states mass is that of one band with both spins which would hold as many carriers.", "Spin–orbit coupling on its heavy atoms can change the masses markedly.", "The moments are held in their order, which a real crystal may have lost at 300 K. Another order, even of nearly the same energy, can halve or double a heavy mass.", "Coordinates of k are in the reciprocal axes of the conventional cell.", "The remaining notes are on the crystal's structure and ground state.", "Without a U, the gap in r²SCAN+rVV10 of a compound with moments on an open d shell can be several times too narrow.", "With spin–orbit coupling a gap in r²SCAN+rVV10 is usually too narrow, so it needn't be nearer the real one than the gap without.", "r²SCAN+rVV10 can choose the wrong magnetic order, or give one to a crystal that really has none."], "caution": "Some of these results are doubtful; see the notes after them.", "values": {"electron_mass_mₑ": 0.78, "electron_masses_by_direction_mₑ": {"along b": 0.28, "along a": 5.0, "along c": 24}, "electron_mass_within_layers_mₑ": 0.52, "electron_density_of_states_mass_mₑ": 2.6, "effective_density_of_conduction_states_at_300_K_per_cm3": 1.1e+20, "conduction_bottom_at": "near k = (0.44, 0, 0)", "distance_to_the_next_conduction_band_of_its_spin_eV": 0.0, "distance_to_the_conduction_bottom_of_the_other_spin_eV": 1.06, "hole_mass_mₑ": 1.5, "hole_masses_by_direction_mₑ": {"along b": 0.75, "along c": 2.8, "along a": 3.5}, "hole_mass_within_layers_mₑ": 1.2, "hole_density_of_states_mass_mₑ": 1.4, "effective_density_of_valence_states_at_300_K_per_cm3": 4e+19, "valence_top_at": "zone-boundary point k = (0, 0, 0.5)", "distance_to_the_next_valence_band_of_its_spin_eV": 0.03, "distance_to_the_valence_top_of_the_other_spin_eV": 0.19}, "structure": {"origin_choice": 2, "cell": {"a": 3.689, "b": 4.715, "c": 8.833}, "sites": [["Cr", "2a", 0.25, 0.25, 0.1127], ["S", "2b", 0.25, 0.75, 0.0638], ["I", "2b", 0.25, 0.75, 0.6632]], "relaxed_in": "r²SCAN+rVV10", "starting_structure": "a calculated one, made by putting other elements into a structure from the Materials Project or the Crystallography Open Database and relaxing it with the learned potential PET-OMat"}, "ground_state": {"method": "r²SCAN+rVV10", "program": "dft", "energy_above_hull_meV_per_atom": 11, "magnetic_order": "ferromagnetic", "kind_of_order_is_decided_in_this_method": false}, "notes_on_the_results": {"notes": ["HSE06 puts the valence top at Γ, so the holes' masses may differ from these.", "The gap of these bands, 0.73 eV, is well under HSE06's, 1.36, but HSE06 can overstate the gaps of such compounds, so either may be the nearer.", "The remaining notes are on the crystal's structure and ground state.", "The magnetic order is undecided, since the lowest states are too close to rank with confidence.", "The gap depends on the order: in r²SCAN+rVV10 and on the same k-points, another state, with opposed spins and no net moment, has a gap that is 0.17 eV wider."]}, "run_times": {"this_property": ["r²SCAN+rVV10 single point with band energies, 6 runs (6 atoms, 280 k-points, spin-polarised): from 7 s (bands at 75 k-points) to 16 s (bands at 320 k-points) on 16 vCPUs, summing to 76 s.", "r²SCAN+rVV10 single point with band energies (6 atoms, 280 k-points, bands at 1 k-point, spin-polarised): 25 s on 4 vCPUs (Intel Xeon).", "BoltzTraP2, band interpolation and Boltzmann transport (6 atoms, 7 bands, 780 irreducible k-points): 39 s on 4 vCPUs (AMD EPYC).", "Together these used 25 vCPU-minutes."]}}